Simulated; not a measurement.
{"what": "the C 1s, O 1s, Ga 2p and Zn 2p XPS lines at a defect", "defect": "C in place of O", "passivant": "H", "place": "2.8 Å into the amorphous InGaZnO₄ from interface 1, amorphous InGaZnO₄ under amorphous Al₂O₃", "stack": "amorphous Al₂O₃ on amorphous InGaZnO₄", "series": ["XPS lines: H beside C on the O site of amorphous InGaZnO₄ in a stack of amorphous Al₂O₃ on amorphous InGaZnO₄, by its depth at interface 1, amorphous InGaZnO₄ under amorphous Al₂O₃"], "model": "The clean cell has 270 atoms and is 11.0 × 11.0 Å in the plane. It repeats 14 Å of amorphous InGaZnO₄ and 11 Å of amorphous Al₂O₃, with no vacuum. The periodic stack has 14 Å of amorphous InGaZnO₄ and 11 Å of amorphous Al₂O₃, with two abrupt interfaces and no hydrogen. Both glasses were melted and quenched together, with walls to keep their cations from mixing, on the learned potential NEP89, and then annealed on the learned potential PET-MAD, while a restraint kept the layers from polarising along the normal. This one was chosen from 8 that r²SCAN relaxed, by their energies, gaps, built-in fields and odd coordinations. r²SCAN aged it by keeping whichever of 630 local disturbances lowered it, and relaxed its atoms and its period at a fixed area. The disorder of so small a cell leaves a built-in field of about 0.4 V/nm in the amorphous InGaZnO₄, in r²SCAN. It is one model of many possible local structures.", "method": "XPS binding energies by ΔSCF in VASP 6.6.1, with plane waves to 420 eV and PAW potentials, in the screened hybrid HSE06, the meta-GGA r²SCAN and the GGA PBEsol, each self-consistent. A binding energy is the total energy with one core electron taken from one atom, less the ground state's, with the atoms held. The valence electrons relax about the hole. The hole is spherical and has no spin, and the other core electrons are frozen, so there are no multiplets, spin–orbit splittings, satellites or widths. The structures were relaxed beforehand in our DFT code's HSE06. The runs have the one k-point (¼, ¼, ¼). The electron leaves the cell, and the hole's periodic images are removed by this study's own solution of Komsa and Pasquarello's model, with the layers' calculated optical permittivities. That leaves a lone hole at its nearest interface, with the thick layer on each side going on for ever, and with any layer of under 8.5 Å between them as it is. No layer has free carriers. The defect has the lowest form that a search found near its site, from starts that were built by rule or proposed by learned potentials. It's named as it was built, and its bonds show what it became. Only a few of the added and near atoms have a hole. Most near ones were picked for a bond to an added atom or for the largest change of their potential in our DFT code, so they aren't typical. Each charge has the spin that a search for lower electronic states found in our DFT code, and keeps it with the hole. Of the charges that stayed at the defect, those given are up to three that HSE06 has lowest as the Fermi level crosses the upper half of the gap of amorphous InGaZnO₄, with the one at its top, and the neutral one of a bare O vacancy. None under −4 was tried, and those over +4 only for some impurities and added protons. The defect's own images are removed by that model too, with static permittivities, and its cell is lined up with the clean stack at the far atoms. The PAW files are Al_GW, C, Ga_d, H, In_d, O and Zn. VASP's warning from BRMIX comes once, as a charged cell's run starts from neutral atoms' densities, and is harmless there. Where mixing didn't settle, a run went on by direct minimisation, and any error from FEXCP is that first try's.", "known_errors": "Against measurements, this study's HSE06 values (r²SCAN's at metals) were off on average by 0.32 eV (28.4%) in 55 shifts of atoms at interfaces or defects (with the right sign in 50 of the 51 of 0.3 eV or more), 0.33 eV (12.1%) in 16 shifts between layers (with the right sign in 16 of the 16 of 0.3 eV or more) and 0.42 eV (42% of a typical shift of 1 eV) in 38 lines counted from another element's or from a metal's Fermi level. Our marks are 25% with nine right signs in ten for each of the first two groups, and 0.5 eV for the third. By those, the first misses. Without GeO₂'s values, whose miss led us to change Ge's PAW file, the first group was 0.29 eV (26.6%) off, and the first misses. 49 more measured values have no calculated one. A measured peak's assignment to a bonding is itself often inferred, and some were measured on another shell, as Ga's and Ge's 3d. Of the shifts in the first two groups, O's 12 were 0.50 eV (32.1%) off; Ga's 6 were 0.39 eV (55%) off, too small. As a test of the frozen core, HSE06's shifts between gas molecules were set against all-electron ΔSCF in PySCF: C 1s was, on average over 6 shifts, 0.09 eV (2%) off, mostly too large; O 1s was, on average over 15 shifts, 0.02 eV (1%) off; Ga 2p was, on average over 2 shifts, 0.08 eV (5%) too large; Zn 2p was, on average over 2 shifts, 0.07 eV (5%) too small. In r²SCAN, a cell of twice the area moved six shifts in three clean stacks by up to 0.04 eV (4% of a shift of 1 eV), and a 4 × 4 mesh of k-points by up to 0.01. A shift between two layers includes this model's interface dipole. Its error can only be judged from the band offsets, which have the functional's own error too. Over this study's defects the size checks average 0.02, 0.03 and 0.07 eV at charges 0, ±1 and ±2 (about 9, 3 and 6% of the initial-state changes), though far-reaching forms have none. At ±3 and ±4, where few have one, the correction for the defect's images averages 0.4 eV (25%). No higher charge has one, so those are the least sure. ", "notes": ["With the defect in charge +7, Zn44 lies 2.1 Å from its own site in the clean stack; C271 lies 1.6 Å from the site of O74, on which it was put; 50 bonds beyond the defect's own atoms have formed or broken, so the changes include a rearrangement of the stack; the far atoms' levels scatter by up to 0.18 eV about the model of its charge (18% of a shift of 1 eV), so the correction and line-up that all its values share are less sure.", "Its lines weren't calculated.", "No value is given where a run didn't converge or gave no result. That is so in HSE06 for C271 in charge +7.", "No value is given where the hole pulls an empty level under the filled ones, and draws electrons into it, which sudden photoemission need not do. That is so in r²SCAN and PBEsol for C271 in charge +7."], "conventions": "A shift is positive where the binding energy is higher, and counts from a layer's mean line in the clean stack: O 1s, Ga 2p and Zn 2p from that of the amorphous InGaZnO₄ and O 1s from that of the amorphous Al₂O₃. A mean line is that of the layer's regular inner atoms, with their mean initial state and the mean screening of up to three of them. A shift's initial-state part is that of the core's Kohn–Sham level in the ground state, and its final-state part is the rest, which comes from how the hole is screened. Where both layers have an element, each atom's shift counts from the layer in which it lies. No shift between the two layers is given, since this model's interface dipole is probably far from a real stack's. Each binding energy is calculated as a difference from the same line in a gas, and put on an absolute scale by the measured C 1s at 290.91 eV in CH₄ (as given in Huang, J. Chem. Theory Comput., 20, 7990, 2024), O 1s at 539.9 eV in H₂O (as given in Huang, J. Chem. Theory Comput., 20, 7990, 2024) and Zn 2p₃/₂ at 1029.1 eV in Zn (as given in J. Chem. Phys., 68, 696, 1978). A shift uses no measured value. The valence edge of amorphous InGaZnO₄ is its bulk's, at the layer's middle in the clean stack, in each functional's own bands, and a crystal's includes spin–orbit coupling. Its distance from this cell's last filled level is our DFT code's, with r²SCAN's for PBEsol. A measurement from the Fermi level is higher by that level's height over the edge. An IAO charge is an atom's charge in our DFT code's intrinsic atomic orbitals, in HSE06, without the hole. Atoms keep their numbers in the clean stack. A depth counts from the plane that divides two layers, which an interface's own atoms can lie on either side of. Interface 1 is amorphous InGaZnO₄ under amorphous Al₂O₃. Interface 2 is amorphous InGaZnO₄ over amorphous Al₂O₃. Added atoms follow the last. A change is an atom's binding energy with the defect, less its own in the clean stack. Places in Å count from the defect's centre, with z across the layers. In the model of the images the defect is three Gaussian charges of either sign, at that centre and 4 Å above and below it, which add up to its own and are fitted to the far atoms' levels.", "mean_lines_of_the_clean_stack": [{"line": "Ga 2p", "layer": "amorphous InGaZnO₄", "inner_atoms": 11, "of_which_a_hole_counts_in_the_mean": 3, "shift_eV": "the zero", "Ga 2p binding energy from the valence edge of amorphous InGaZnO₄, less that of gaseous GaCl₃ from the vacuum, eV": {"HSE06": -11.14, "r²SCAN": -10.37, "PBEsol": -10.1}, "standard_deviation_of_their_initial_state_shifts_in_PBEsol_eV": 0.19, "slope_of_the_layer's_initial_state_shifts_along_z_in_PBEsol_eV_per_nm": -0.08, "part of the line that is screening by the other layers, in the continuum model, eV": 0.04}, {"line": "Zn 2p", "layer": "amorphous InGaZnO₄", "inner_atoms": 12, "of_which_a_hole_counts_in_the_mean": 3, "shift_eV": "the zero", "Zn 2p₃/₂ binding energy from the valence edge of amorphous InGaZnO₄, eV": {"HSE06": 1019.09, "r²SCAN": 1019.77, "PBEsol": 1019.91}, "standard_deviation_of_their_initial_state_shifts_in_PBEsol_eV": 0.21, "slope_of_the_layer's_initial_state_shifts_along_z_in_PBEsol_eV_per_nm": -0.08, "part of the line that is screening by the other layers, in the continuum model, eV": 0.03}, {"line": "O 1s", "layer": "amorphous InGaZnO₄", "inner_atoms": 45, "of_which_a_hole_counts_in_the_mean": 3, "shift_eV": "the zero", "O 1s binding energy from the valence edge of amorphous InGaZnO₄, eV": {"HSE06": 527.74, "r²SCAN": 528.57, "PBEsol": 528.93}, "standard_deviation_of_their_initial_state_shifts_in_PBEsol_eV": 0.34, "slope_of_the_layer's_initial_state_shifts_along_z_in_PBEsol_eV_per_nm": -0.08, "part of the line that is screening by the other layers, in the continuum model, eV": 0.02}, {"line": "O 1s", "layer": "amorphous Al₂O₃", "inner_atoms": 40, "of_which_a_hole_counts_in_the_mean": 3, "shift_eV": "the zero", "standard_deviation_of_their_initial_state_shifts_in_PBEsol_eV": 0.42, "slope_of_the_layer's_initial_state_shifts_along_z_in_PBEsol_eV_per_nm": 0.22, "part of the line that is screening by the other layers, in the continuum model, eV": -0.05}], "the_same_atoms_in_the_clean_stack": [{"atom": "O132", "place": "5.2 Å into the amorphous InGaZnO₄ from interface 1", "bonds_angstrom": {"Ga10": 1.927, "In24": 2.119, "Zn41": 2.152, "In38": 2.194}, "iao_charge": -0.89, "O 1s shift, eV": {"HSE06": -0.28, "r²SCAN": -0.29, "PBEsol": -0.26}, "parts_of_PBEsol's_shift_eV": {"initial_state": -0.3, "final_state": 0.04}}, {"atom": "Ga12", "place": "0.9 Å into the amorphous InGaZnO₄ from interface 1", "bonds_angstrom": {"O74": 1.863, "O83": 1.894, "O119": 1.935, "O259": 1.961, "O268": 2.02}, "iao_charge": 1.11, "Ga 2p shift, eV": {"HSE06": -0.21, "r²SCAN": -0.21, "PBEsol": -0.18}, "parts_of_PBEsol's_shift_eV": {"initial_state": -0.38, "final_state": 0.2}}, {"atom": "Zn44", "place": "1.8 Å into the amorphous InGaZnO₄ from interface 1", "bonds_angstrom": {"O193": 1.911, "O74": 1.959, "O264": 2.085, "O138": 2.104}, "iao_charge": 1.52, "Zn 2p shift, eV": {"HSE06": 0.26, "r²SCAN": 0.27, "PBEsol": 0.25}, "parts_of_PBEsol's_shift_eV": {"initial_state": 0.1, "final_state": 0.15}}], "with_the_defect": [{"charge": "+7", "net_spin_moment_mu_B": 0, "Fermi levels at which our DFT code's HSE06 has it lowest of the charges that stayed at the defect, in eV over the valence edge of amorphous InGaZnO₄ where that layer comes nearest, in a gap of 2.62 eV": [0.0], "place": "4.6 Å into the amorphous InGaZnO₄ from interface 1", "new_bonds_angstrom": {"Ga1–O265": 1.97, "Ga3–O246": 1.88, "Ga6–O258": 1.81, "Ga8–O130": 1.89, "Ga12–O138": 2.22, "Ga14–O115": 2.08, "In24–O110": 2.21, "In24–O231": 2.27, "In30–O127": 2.18, "In31–O106": 2.15, "In38–O266": 2.15, "In40–O112": 2.42, "In40–O206": 2.42, "Zn41–O138": 2.29, "Zn42–O195": 2.17, "Zn44–O83": 2.07, "Zn44–O129": 2.08, "Zn44–O253": 1.9, "Zn47–O240": 2.03, "Zn53–O140": 2.0, "Zn56–O224": 2.21, "Zn57–O247": 2.02, "Zn60–O126": 1.99, "O81–C271": 1.29, "O83–C271": 1.32, "O132–H272": 0.98, "O138–C271": 1.23, "Al146–O213": 2.12}, "broken_bonds_angstrom": {"Ga1–O81": 3.03, "Ga3–O138": 3.11, "Ga4–O127": 3.32, "Ga6–O266": 3.12, "Ga8–O83": 3.24, "Ga13–O258": 3.4, "Ga14–O138": 6.41, "In24–O248": 4.0, "In31–O117": 3.4, "In32–O109": 2.72, "In38–O138": 4.71, "In40–O103": 4.19, "In40–O246": 4.04, "Zn41–O81": 3.36, "Zn41–O132": 3.26, "Zn44–O138": 4.12, "Zn44–O264": 4.1, "Zn47–O266": 4.07, "Zn50–O75": 2.71, "Zn53–O253": 2.52, "Zn57–O140": 3.4, "Zn60–O68": 2.82, "Zn60–O129": 3.22, "O82–Al171": 2.5, "O83–Al168": 4.11}, "atoms_with_a_hole": [{"atom": "C271", "which": "added", "place": "3.3 Å into the amorphous InGaZnO₄ from interface 1", "bonds_angstrom": {"O138": 1.23, "O81": 1.288, "O83": 1.322}, "bond_angles_degrees": [116, 121, 123], "iao_charge": 0.72}, {"atom": "O132", "which": "bonded to the added H", "place": "5.8 Å into the amorphous InGaZnO₄ from interface 1", "bonds_angstrom": {"H272": 0.981, "Ga10": 1.916, "In24": 2.226, "In38": 2.469}, "iao_charge": -0.73, "O 1s shift, eV": {"HSE06": 3.03, "r²SCAN": 3.0, "PBEsol": 2.78}, "parts_of_PBEsol's_shift_eV": {"initial_state": 1.99, "final_state": 0.79}, "change_eV": {"HSE06": 3.31, "r²SCAN": 3.28, "PBEsol": 3.04}, "parts_of_PBEsol's_change_eV": {"initial_state": 2.28, "final_state": 0.76}}, {"atom": "Ga12", "which": "3.7 Å from the defect's centre", "place": "0.9 Å into the amorphous InGaZnO₄ from interface 1", "bonds_angstrom": {"O268": 1.815, "O119": 1.836, "O259": 1.874, "O83": 1.973, "O138": 2.215}, "iao_charge": 1.2, "Ga 2p shift, eV": {"HSE06": 2.03, "r²SCAN": 1.99, "PBEsol": 1.91}, "parts_of_PBEsol's_shift_eV": {"initial_state": 1.66, "final_state": 0.25}, "change_eV": {"HSE06": 2.24, "r²SCAN": 2.2, "PBEsol": 2.1}, "parts_of_PBEsol's_change_eV": {"initial_state": 2.04, "final_state": 0.06}}, {"atom": "Zn44", "which": "4.0 Å from the defect's centre", "place": "2.4 Å into the amorphous InGaZnO₄ from interface 1", "bonds_angstrom": {"O193": 1.835, "O253": 1.9, "O83": 2.066, "O129": 2.083}, "iao_charge": 1.52, "Zn 2p shift, eV": {"HSE06": 1.94, "r²SCAN": 1.89, "PBEsol": 1.85}, "parts_of_PBEsol's_shift_eV": {"initial_state": 1.75, "final_state": 0.1}, "change_eV": {"HSE06": 1.68, "r²SCAN": 1.62, "PBEsol": 1.6}, "parts_of_PBEsol's_change_eV": {"initial_state": 1.64, "final_state": -0.04}}], "near_atoms_angstrom": {"O81": [-0.5, 1.25, 0.11], "C271": [-0.52, 0.78, 1.31], "H272": [0.52, -0.78, -1.31], "O138": [-0.9, -0.36, 1.58], "O132": [1.4, -0.35, -1.18], "Ga10": [1.4, 1.46, -0.56], "Zn41": [-1.1, -2.06, 0.05], "O248": [-1.28, -1.23, -1.7], "O103": [0.67, -2.32, 0.72], "O83": [-0.09, 1.5, 2.32], "Ga1": [-2.25, 0.23, -2.15], "O129": [1.11, 3.22, 0.07], "Zn53": [-0.8, 3.4, -0.22], "O263": [1.76, 2.02, -2.3], "Ga12": [-0.39, 0.11, 3.69], "Ga6": [-3.32, -0.41], "In24": [2.18, 0.11, -3.21], "Zn44": [3.22, 2.15], "O258": [0.94, -3.34, -2.06]}, "PBEsol's initial-state changes of the near atoms' lines, with no hole, eV": {"O81 1s": 2.63, "O138 1s": 2.1, "O132 1s": 2.28, "Ga10 2p": 1.75, "Zn41 2p": 1.21, "O248 1s": 0.77, "O103 1s": 1.22, "O83 1s": 4.17, "Ga1 2p": 1.05, "O129 1s": 1.83, "Zn53 2p": 1.68, "O263 1s": 1.74, "Ga12 2p": 2.04, "Ga6 2p": 0.98, "In24 3d": 1.06, "Zn44 2p": 1.64, "O258 1s": 0.93}}], "agreement_of_the_functionals_on_the_changes": {"margin": 0.1, "all methods": {"on_each_atom's_sign": {"agree": 3, "disagree": 0}, "on_each_pair's_order": {"agree": 3, "disagree": 0}}, "r²SCAN against HSE06": {"on_each_atom's_sign": {"agree": 3, "disagree": 0}, "on_each_pair's_order": {"agree": 3, "disagree": 0}, "mean_difference": -0.0433, "mean_absolute_difference_as_percent_of_the_mean_size": 1.8, "mean_absolute_difference_in_changes_between_atoms_as_percent_of_their_mean_size": 1.8}, "PBEsol against HSE06": {"on_each_atom's_sign": {"agree": 3, "disagree": 0}, "on_each_pair's_order": {"agree": 3, "disagree": 0}, "mean_difference": -0.163, "mean_absolute_difference_as_percent_of_the_mean_size": 6.8, "mean_absolute_difference_in_changes_between_atoms_as_percent_of_their_mean_size": 11.7}}, "median minutes for one hole on 32 CPUs, with each functional starting from the last one's orbitals": {"PBEsol": 6.3, "r²SCAN": 5.7, "HSE06": 58.0}, "run_times": ["single points of the ground state in VASP, in PBEsol, then r²SCAN, then HSE06, 2 runs (270 to 271 atoms): 5,710 to 6,063 s each on 32 vCPUs (AMD EPYC).", "single points with a core hole in VASP, in PBEsol, then r²SCAN, then HSE06, 19 runs (270 to 271 atoms): 2,852 to 7,110 s each on 32 vCPUs (AMD EPYC, Intel Xeon)."]}